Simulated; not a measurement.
{"formula": "LaSe2", "space_group": "P2_1/c", "property": "point defect", "of": {"defect": "Se vacancy", "site": ["Se", "4e", 0.4978, 0.6762, 0.384]}, "method": {"name": "DD-RSH-CAM supercell at one k-point, with the atoms held where r²SCAN+rVV10 left them after a search in PBEsol, and corrected for its size", "program": "VASP 6.6.1, with our DFT code for the band gap and the permittivities, and pydefect 0.10.1 for the correction", "known_error": "Seven anion vacancies' levels were 0.2 eV from measured ones on average."}, "notes": ["Charges from +2 to −2 were calculated, in a supercell of 48 atoms whose images lie 12.0 Å apart. There, at one mean-value k-point, away from Γ, VASP relaxed 13 defect structures with PBEsol, and then, with r²SCAN+rVV10, the best at each charge that the defect held. A relaxation stops, often at its first step in the second functional, once it is predicted to gain under 4 meV more in the first or 8 meV in the second, and that gain is counted. One that runs out of steps may have up to 50 meV left. The size correction (after Kumagai and Oba) uses a static permittivity of 17 to 41 by axis. Of two sites it is on the one that is lowest at a charge of 0, by 2.79 eV in PBEsol. Its other charges were started only there, and on another site its levels may differ."], "caution": "Some of these results are doubtful; see the notes after them.", "structure": {"cell": {"a": 8.585, "b": 4.262, "c": 8.516, "beta": 90.16}, "sites": [["La", "4e", 0.2236, 0.2211, 0.3727], ["Se", "4e", 0.1344, 0.7418, 0.1253], ["Se", "4e", 0.4978, 0.6762, 0.384]], "relaxed_in": "r²SCAN+rVV10", "starting_structure": "a calculated one from the Materials Project"}, "values": {"host_band_gap_eV": 0.58}, "ground_state": {"method": "r²SCAN+rVV10", "program": "our DFT code", "energy_above_hull_meV_per_atom": 0, "magnetic_order": "none"}, "notes_on_the_results": {"notes": ["VASP then ran DD-RSH-CAM on two of the defect's structures and on the perfect cell, with the atoms held. Those are the states that were stable in r²SCAN or might become so, and the hybrid hasn't tested any other charge. The valence-band top is the perfect cell's highest level, moved by r²SCAN's step from its k-point to the true top, and the gap of 0.6 eV is DD-RSH-CAM's by our DFT code. DD-RSH-CAM's share of exact exchange falls from 100% at short range to 9% at long range, which is the inverse of the crystal's electronic permittivity, and is half way between at 0.4 Å.", "As the Fermi level rises through the gap, the defect's charge seems to go from 0 to −2. (0/−2) isn't settled: at a charge of −1, its hole might trap itself in so polar a crystal, and no distortion that would trap it was calculated. Whatever that state's energy, the charges 0 and −2 cross 0.06 eV above the valence-band top and 0.52 eV below the conduction-band bottom. The charge of 0 may not be stable at all, since the state at a charge of −1 may lie lower. No positive state was found to be stable in the gap.", "Counting from the valence-band top, the study from r²SCAN+rVV10's energies, in HSE06's gap of 0.7 eV, has (0/−1) not settled; (−1/−2) not settled. Not all of that study's levels are settled.", "At a charge of 0, its nearest Se (at first 2.48 Å away) moves about 0.25 Å inwards. At a charge of −2, its nearest Se (at first 2.48 Å away) moves about 0.1 Å inwards.", "Much of the conduction-band bottom lies on La, whose 4f levels r²SCAN+rVV10 misplaces, so the defect's levels are less sure than usual.", "The remaining notes are on the crystal's structure and ground state.", "In r²SCAN+rVV10, a gap as narrow as this crystal's is often half the real one, or less."]}, "run_times": {"this_property": ["Our DFT code, r²SCAN DFPT permittivity and Born charges with their ground state (12 atoms, 72 k-points, 270-point k-mesh for the density and further k-points of its own for the field's response): 2.6 min on 16 vCPUs (AMD EPYC).", "Our DFT code, RPA@r²SCAN dielectric matrix at one q-point with its ground state (12 atoms, 2 k-points, 1,300 empty bands, 150 eV screening cutoff): 32 s on 16 vCPUs (AMD EPYC).", "Our DFT code, DD-RSH-CAM single point (12 atoms, 72 k-points): 4.7 min on 16 vCPUs (AMD EPYC).", "Our DFT code, DD-RSH-CAM's screened stand-in single point with band energies (12 atoms, 72 k-points, bands at 2 k-points): 6.8 min on 16 vCPUs (AMD EPYC).", "Our DFT code, r²SCAN single point, 2 runs (12 atoms): 10 s (36 k-points) and 18 s (108 k-points) on 4 vCPUs (AMD EPYC).", "Our DFT code, r²SCAN single point with band energies (12 atoms, 72 k-points, bands at 147 k-points): 20 s on 16 vCPUs (AMD EPYC).", "Our DFT code, r²SCAN single point with band energies, 3 runs (12 atoms, 72 k-points): from 13 s (bands at 4 k-points) to 19 s (bands at 31 k-points) on 4 vCPUs (AMD EPYC), summing to 49 s.", "Our DFT code, HSE06 single point with band energies (12 atoms, 72 k-points, bands at 2 k-points): 6.6 min on 16 vCPUs (AMD EPYC).", "Our DFT code, r²SCAN DFPT Γ-point phonons, permittivity and Born charges with their ground state (12 atoms, 72 k-points, 270-point k-mesh for the density and further k-points of its own for the field's response): 4.4 min on 16 vCPUs (AMD EPYC).", "pydefect, finite-size charge corrections, 14 runs: 2 to 3 s each on 4 vCPUs (AMD EPYC), summing to 34 s.", "Its runs, timed or not, include those on the perfect crystal, and the semilocal search for the defect's structures."]}}